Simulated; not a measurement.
{"formula": "HfZrS3", "space_group": "C2/m", "property": "band gap", "method": {"name": "HSE06, without phonons or spin–orbit coupling", "program": "dft", "known_error": "In our tests HSE06 closed several narrow gaps, of up to 0.3 eV, and an optical one of 0.75 eV. A zero can also be false where the real crystal has a lower symmetry."}, "notes": ["The calculation keeps the crystal's symmetry, so it could miss a gap that needs orbitals or charges to order, or atoms to pair."], "values": {"band_gap_eV": 0.0}, "structure": {"cell": {"a": 6.268, "b": 10.824, "c": 6.319, "beta": 109.63}, "sites": [["Hf", "4g", 0, 0.326, 0], ["Zr", "2a", 0, 0, 0], ["Zr", "2d", 0, 0.5, 0.5], ["S", "4i", 0.2513, 0, 0.7542], ["S", "8j", 0.2463, 0.3288, 0.7422]], "relaxed_in": "r²SCAN", "starting_structure": "a calculated one, made by putting other elements into a structure from the Materials Project or the Crystallography Open Database and relaxing it with the learned potential PET-OMat"}, "ground_state": {"method": "r²SCAN", "program": "dft", "energy_above_hull_meV_per_atom": 8, "band_gap_eV": 0.0, "band_gap_with_spin_orbit_eV": 0.0, "magnetic_order": "none"}, "run_times": {"this_property": ["HSE06 single point with band energies (10 atoms, 84 k-points, bands at 8 k-points): 18 s on 16 vCPUs (AMD EPYC)."]}}